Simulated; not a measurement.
{"material": "amorphous SnO₂", "defect": "interstitial Ag", "method": "These results are calculated by density functional theory, in the hybrid HSE06 unless a key names another functional. The film is modelled by 6 periodic cells, with no surface, which were chosen from 8 for a low energy and a wide gap. First the learned potential PET-MAD-S 1.6 quenched them from the melt at about 60 K/ps, with springs to keep hot anions from pairing. r²SCAN then aged each by keeping whichever of over 100 local disturbances lowered it, and r²SCAN+rVV10 relaxed it to zero stress. Plain r²SCAN then relaxed its atoms once more. Each site is a random hollow of a cell. The film only relaxes about the defect, and isn't melted or annealed with it, so an impurity that was there during growth may be bonded otherwise. The search can move the defect by a bond or more, and to another place at each charge. Our plane-wave PAW DFT code relaxed each charge at fixed volume and spin, first in r²SCAN (500 eV) from distorted starts and from the neighbouring charges' structures, and then in HSE06 (450 eV) from the best of those, and at some sites also from the bond that two holes make in the cell with nothing added, at the k-point (¼, ¼, ¼), with Γ too for the band edges. Spin–orbit coupling and zero-point motion are left out. Charged cells have Kumagai and Oba's correction, and vertical levels that of Gake et al., both in our own code, with the film's dielectric constants from perturbation theory in r²SCAN, at Γ in one to three of its cells. A carrier that is trapped away from the defect gets a point charge of its own, even in a neutral cell. Where such a neutral has one pair and no spin, the defect's point charge is shifted by the dipole of the ions' moves. With a distant carrier the correction is rough, and can be off by more than the error stated below.", "known_error": "In our tests, mostly on vacancies, H and main-group guests in oxides and nitrides, a site's thermodynamic level in HSE06 moved by 0.05 eV in VASP at the same structures (root mean square), by 0.2 in a cell four times as large, and by 0.2 with 60% more starts, which moved a mean of six sites by 0.1. Most hardly moved, and a few by 1 eV or more. Those starts moved HSE06's vertical levels by 0.4 eV, and formation energies in both HSE06 and r²SCAN by 0.2, apart from two sites in Si₃N₄. Where we compared them, HSE06's gaps of such cells lay from about 1.5 eV under measured ones (SiO₂ and AlN) to about 1 over (Nb₂O₅), so whether a level near an edge is in a real film's gap isn't settled.", "check_against_measurements": "In HSE06, eleven vertical levels in amorphous oxides were 0.9 eV from measured absorption, photoemission and detrapping energies (root mean square), which misses our bar of 0.6, though an absorption also has the attraction that these leave out. The error in a change was 1.2 eV, against 2.1 for predicting none. HSE06's thermodynamic levels in two silicate glasses failed against redox potentials in melts: under 80% of pairs were in order, and changes were worse than predicting none. A melt compensates each charge and these cells don't, and the errors follow the defect's charge, by about 1 eV for each unit.", "definitions": "A level is the Fermi level at which two relaxed charges are equal in energy, whatever barrier lies between them. A vertical level keeps the atoms of its first charge, and has no attraction between electron and hole. Each method's edges are its own highest filled and lowest empty levels of the same cell with nothing added. They can be tail states, and they and the film's own traps can lie on the miscoordinated atoms that a fast quench leaves. U is the level at which a charge gains an electron less that at which it loses one. It is given only at sites where every carrier is on or beside the defect, and the spin on the Ag changes in both steps with no bond between anions made or broken, so its mean needn't be the difference of the mean levels. A carrier counts as spread if under about half of it lies in a sphere of 15 atoms' volume. So small a cell can't hold a shallow, hydrogen-like state. A state with no unpaired electron is spin-restricted. Some vertical levels' final states were also tried with two unpaired electrons, of parallel or opposed spins, and the lowest that is on or beside the defect counts. Each method has its own state of each charge, which is the lowest that it found before any correction, except that one with a spread carrier has to be 0.7 eV lower to count, and one with a carrier trapped elsewhere 0.5 eV. Charges that weren't tried can be lower, as the film itself can trap further carriers. A bond is any contact within 0.45 Å of the covalent radii's sum that no third atom bridges at over 80°. But two cations, or two anions, that have two N or O neighbours in common count as bonded only if they share a filled orbital near the gap. Formation energies have the Fermi level at the method's own valence edge, and exchange atoms with fcc Ag. They leave out what the glass itself gained, where undoing the defect shows a gain. If the Ag held all the change, its formal valence would be the charge. An atom's spin or share is that in its Voronoi cell. Where a state lists contacts between the film's cations, two that have an N or O neighbour in common appear only if they share a filled orbital near the gap. A real bond can be missing from that list.", "charges_tried": ["+3", "+2", "+1", "0", "−1"], "site": "3 of 6", "place_angstrom": [2.64, 5.16, 5.54], "the_host_cells_atoms_by_number_of_bonds_in_r2scan": {"O": {"2": 6, "3": 63, "4": 1}, "Sn": {"5": 7, "6": 26, "7": 2}}, "structure_before_relaxing_made_from_the_r2scan_host": {"lattice_angstrom": [[11.055, -0.029, 0.294], [-0.033, 10.935, 0.009], [0.3, 0.011, 10.992]], "positions_angstrom": {"O1": [2.7, 7.37, 2.91], "O2": [2.78, 3.49, 9.49], "O3": [1.18, 5.95, 7.77], "O4": [7.9, 0.56, 2.01], "O5": [6.84, 5.52, 5.98], "O6": [4.8, 1.74, 8.73], "O7": [2.61, 1.46, 0.22], "O8": [8.23, 10.65, 9.56], "O9": [5.56, 3.01, 2.91], "O10": [2.59, 2.99, 2.46], "O11": [0.61, 1.98, 4.52], "O12": [7.83, 2.96, 0.97], "O13": [1.97, 9.09, 0.44], "O14": [7.21, 7.08, 8.13], "O15": [4.06, 9.74, 4.47], "O16": [9.7, 3.33, 2.94], "O17": [9.35, 5.8, 1.51], "O18": [0.13, 1.37, 2.03], "O19": [7.12, 10.46, 4.66], "O20": [9.08, 8.6, 1.82], "O21": [4.28, 8.81, 1.6], "O22": [10.06, 2.0, 10.49], "O23": [0.79, 4.03, 0.92], "O24": [5.97, 6.22, 0.98], "O25": [1.01, 0.75, 8.56], "O26": [7.3, 2.16, 9.53], "O27": [8.16, 2.06, 5.32], "O28": [6.03, 9.34, 8.86], "O29": [4.52, 7.63, 10.32], "O30": [3.42, 7.42, 5.32], "O31": [0.66, 7.01, 1.48], "O32": [7.35, 5.45, 2.99], "O33": [8.42, 9.14, 6.77], "O34": [9.36, 4.67, 5.61], "O35": [11.0, 7.51, 10.44], "O36": [6.04, 3.33, 7.26], "O37": [6.68, 8.38, 2.82], "O38": [2.47, 0.24, 2.85], "O39": [9.8, 6.7, 7.44], "O40": [1.32, 10.71, 5.54], "O41": [7.27, 4.78, 9.84], "O42": [4.96, 6.11, 3.9], "O43": [10.12, 9.22, 8.73], "O44": [9.99, 0.81, 7.36], "O45": [6.08, 8.06, 5.68], "O46": [10.35, 4.78, 9.79], "O47": [9.61, 10.64, 4.34], "O48": [6.77, 0.32, 7.13], "O49": [5.82, 0.34, 11.05], "O50": [1.97, 8.74, 7.93], "O51": [0.37, 9.19, 2.78], "O52": [0.8, 8.02, 5.4], "O53": [0.29, 5.29, 3.59], "O54": [10.34, 10.58, 0.36], "O55": [3.63, 10.47, 9.78], "O56": [4.91, 3.15, 0.35], "O57": [4.92, 1.18, 5.28], "O58": [8.94, 3.64, 7.96], "O59": [3.32, 3.18, 4.81], "O60": [4.87, 0.6, 2.34], "O61": [3.58, 5.29, 1.36], "O62": [2.79, 1.67, 7.18], "O63": [4.0, 9.92, 7.06], "O64": [9.13, 7.14, 4.39], "O65": [0.76, 3.43, 7.0], "O66": [2.23, 6.09, 10.35], "O67": [4.82, 5.15, 9.44], "O68": [7.8, 7.72, 10.59], "O69": [3.83, 4.72, 6.84], "O70": [4.14, 7.02, 7.84], "Sn71": [6.36, 0.38, 9.14], "Sn72": [0.6, 0.09, 3.59], "Sn73": [5.4, 4.9, 2.38], "Sn74": [7.77, 3.66, 6.32], "Sn75": [5.52, 10.23, 5.81], "Sn76": [8.55, 0.24, 6.04], "Sn77": [9.24, 5.21, 3.61], "Sn78": [0.81, 7.29, 3.57], "Sn79": [3.79, 1.7, 3.6], "Sn80": [10.53, 4.81, 7.51], "Sn81": [4.91, 6.32, 6.04], "Sn82": [0.67, 3.3, 2.94], "Sn83": [11.03, 5.66, 0.33], "Sn84": [9.44, 1.77, 1.52], "Sn85": [8.13, 9.8, 3.11], "Sn86": [8.03, 7.24, 6.11], "Sn87": [2.89, 7.26, 0.87], "Sn88": [6.24, 6.55, 9.92], "Sn89": [2.47, 9.07, 5.92], "Sn90": [3.48, 10.6, 0.98], "Sn91": [10.24, 0.2, 9.46], "Sn92": [7.72, 7.06, 1.58], "Sn93": [4.29, 2.73, 6.44], "Sn94": [2.8, 3.56, 0.54], "Sn95": [4.01, 8.82, 8.76], "Sn96": [5.76, 3.44, 9.37], "Sn97": [8.09, 8.77, 8.82], "Sn98": [11.02, 8.85, 1.03], "Sn99": [0.84, 1.53, 6.55], "Sn100": [8.79, 3.51, 10.0], "Sn101": [0.28, 7.73, 8.12], "Sn102": [2.98, 5.4, 8.56], "Sn103": [2.83, 1.33, 9.2], "Sn104": [4.58, 8.09, 3.49], "Sn105": [6.19, 1.75, 1.34], "Ag106": [2.64, 5.16, 5.54]}}, "gap_in_hse06_ev": 2.38, "gap_in_r2scan_ev": 1.26, "levels": [{"charges": "+3/+2", "above_valence_edge_in_hse06_ev": 1.66, "below_conduction_edge_in_hse06_ev": 0.71, "above_valence_edge_in_r2scan_ev": 0.49}, {"charges": "+2/+1", "above_valence_edge_in_hse06_ev": 1.16, "below_conduction_edge_in_hse06_ev": 1.22, "above_valence_edge_in_r2scan_ev": 0.53}, {"charges": "+1/0", "above_valence_edge_in_hse06_ev": null, "below_conduction_edge_in_hse06_ev": null, "notes_on_hse06": ["Here there is no value, as a carrier is spread over the cell at charge 0."]}, {"charges": "0/−1", "above_valence_edge_in_hse06_ev": null, "below_conduction_edge_in_hse06_ev": null, "notes_on_hse06": ["Here there is no value, as a carrier is spread over the cell at charge 0 and −1."]}, {"charges": "+3/+1", "above_valence_edge_in_hse06_ev": 1.41, "below_conduction_edge_in_hse06_ev": 0.97, "above_valence_edge_in_r2scan_ev": 0.51}], "vertical_levels": [{"from_charge": "+2", "to_charge": "+3", "above_valence_edge_in_hse06_ev": -0.34, "below_conduction_edge_in_hse06_ev": 2.72, "notes_on_hse06": ["Here it lies within the valence band."]}, {"from_charge": "+2", "to_charge": "+1", "above_valence_edge_in_hse06_ev": 2.51, "below_conduction_edge_in_hse06_ev": -0.13, "notes_on_hse06": ["Here it lies within the conduction band."]}, {"from_charge": "+1", "to_charge": "+2", "above_valence_edge_in_hse06_ev": -0.24, "below_conduction_edge_in_hse06_ev": 2.62, "notes_on_hse06": ["Here it lies within the valence band."]}], "states_in_hse06": [{"charge": "+3", "unpaired_electrons": 0, "carriers": "on or beside the defect", "lowest_of_the_charges_tried_at_fermi_levels": "below 1.41 eV", "formation_energy_in_r2scan_ev": -2.56, "correction_included_in_hse06_ev": 1.73, "bonds_of_the_added_Ag": "O at 2.24, O at 2.38, O at 2.38, O at 2.54 Å", "new_bonds_between_anions": ["O1–O30 at 1.45 Å"], "other_minima": [{"uncorrected_energy_over_this_in_hse06_ev": 0.91, "unpaired_electrons": 2}, {"uncorrected_energy_over_this_in_hse06_ev": 0.98, "unpaired_electrons": 0}], "unpaired_electrons_tried_in_either_method": [0, 2], "starts": {"HSE06": 4, "r²SCAN": 25}, "largest_force_ev_per_angstrom": 0.032, "relaxed_positions_of_atoms_that_moved_over_0.15_angstrom": {"O1": [2.51, 7.21, 4.02], "O15": [3.93, 9.57, 4.54], "O21": [4.03, 8.6, 1.84], "O30": [2.96, 7.15, 5.39], "O31": [0.93, 7.03, 1.62], "O33": [8.37, 8.95, 6.69], "O34": [9.15, 4.88, 5.61], "O37": [6.76, 8.46, 2.69], "O39": [9.82, 6.58, 7.59], "O45": [5.82, 8.09, 5.48], "O46": [10.36, 4.7, 9.94], "O52": [0.62, 8.11, 5.78], "O59": [3.61, 3.27, 4.78], "O64": [9.39, 7.14, 4.39], "O65": [0.67, 3.47, 6.82], "O70": [4.05, 7.09, 7.71], "Sn78": [0.43, 7.38, 3.86], "Sn80": [10.58, 4.76, 7.89], "Sn86": [8.29, 6.97, 6.21], "Sn104": [4.94, 8.17, 3.53], "Ag106": [1.91, 4.68, 5.18]}}, {"charge": "+2", "unpaired_electrons": 1, "carriers": "on or beside the defect", "formation_energy_in_r2scan_ev": -2.07, "correction_included_in_hse06_ev": 0.96, "bonds_of_the_added_Ag": "O at 2.11, O at 2.11, O at 2.20, O at 2.54 Å", "atoms_with_most_spin": [{"atom": "Ag106", "spin": 0.5}, {"atom": "O1", "spin": 0.18, "from_the_added_atom_angstrom": 2.1, "bonds": "Sn at 2.06, Ag at 2.11, Sn at 2.15, Sn at 2.43 Å"}, {"atom": "O42", "spin": 0.16, "from_the_added_atom_angstrom": 2.2, "bonds": "Sn at 1.98, Sn at 2.04, Ag at 2.20 Å"}], "other_minima": [{"uncorrected_energy_over_this_in_hse06_ev": 0.17, "unpaired_electrons": 1}, {"uncorrected_energy_over_this_in_hse06_ev": 0.8, "unpaired_electrons": 1, "carriers": "some spread over the cell"}], "unpaired_electrons_tried_in_either_method": [1], "starts": {"HSE06": 3, "r²SCAN": 23}, "largest_force_ev_per_angstrom": 0.016, "relaxed_positions_of_atoms_that_moved_over_0.15_angstrom": {"O1": [2.55, 7.1, 3.15], "O5": [6.91, 5.68, 5.95], "O8": [8.18, 10.57, 9.43], "O14": [6.68, 7.04, 8.11], "O15": [3.91, 9.72, 4.53], "O16": [9.69, 3.21, 2.82], "O19": [7.04, 10.6, 4.6], "O21": [4.13, 8.73, 1.89], "O22": [9.99, 1.94, 10.37], "O27": [8.14, 2.26, 5.26], "O29": [4.51, 7.72, 10.48], "O30": [3.57, 7.3, 5.49], "O33": [8.33, 8.76, 6.65], "O34": [9.24, 4.91, 5.5], "O39": [9.83, 6.56, 7.55], "O43": [10.02, 9.16, 8.62], "O45": [5.95, 8.24, 5.46], "O53": [0.33, 5.14, 3.52], "O59": [3.43, 3.35, 4.81], "O64": [9.51, 7.11, 4.15], "O65": [0.75, 3.43, 6.8], "O68": [7.82, 7.68, 10.44], "O69": [3.96, 4.82, 6.97], "O70": [3.95, 7.11, 8.05], "Sn73": [5.55, 4.88, 2.31], "Sn76": [8.48, 0.44, 5.91], "Sn77": [9.3, 5.07, 3.41], "Sn78": [0.55, 7.32, 3.59], "Sn80": [10.65, 4.72, 7.79], "Sn81": [5.19, 6.63, 6.53], "Sn82": [0.63, 3.16, 2.83], "Sn84": [9.47, 1.61, 1.37], "Sn86": [8.57, 6.93, 5.95], "Sn87": [2.89, 7.25, 1.03], "Sn91": [10.18, 0.13, 9.34], "Sn95": [3.92, 8.9, 8.89], "Sn97": [7.92, 8.7, 8.64], "Sn104": [4.71, 8.05, 3.71], "Ag106": [2.9, 5.27, 4.12]}}, {"charge": "+1", "unpaired_electrons": 0, "carriers": "on or beside the defect", "lowest_of_the_charges_tried_at_fermi_levels": "above 1.41 eV", "formation_energy_in_r2scan_ev": -1.54, "correction_included_in_hse06_ev": 0.38, "bonds_of_the_added_Ag": "O at 2.32, O at 2.44, O at 2.47, O at 2.50 Å", "unpaired_electrons_tried_in_either_method": [0, 2], "starts": {"HSE06": 1, "r²SCAN": 15}, "largest_force_ev_per_angstrom": 0.02, "relaxed_positions_of_atoms_that_moved_over_0.15_angstrom": {"O15": [4.05, 9.54, 4.5], "O30": [3.24, 7.17, 5.46], "O59": [3.53, 3.24, 4.81], "O65": [0.73, 3.47, 6.81], "Sn104": [4.68, 8.1, 3.34], "Ag106": [2.07, 5.0, 5.22]}}, {"charge": "0", "unpaired_electrons": 1, "carriers": "some spread over the cell", "bonds_of_the_added_Ag": "O at 2.30, O at 2.43, O at 2.50, O at 2.52 Å", "atoms_with_most_spin": [{"atom": "Sn78", "spin": 0.03, "from_the_added_atom_angstrom": 3.1, "bonds": "O at 1.97, O at 2.05, O at 2.06, O at 2.09, O at 2.12 Å"}], "unpaired_electrons_tried_in_either_method": [1], "starts": {"HSE06": 2, "r²SCAN": 11}, "largest_force_ev_per_angstrom": 0.029, "relaxed_positions_of_atoms_that_moved_over_0.15_angstrom": {"O59": [3.48, 3.23, 4.82], "O65": [0.76, 3.47, 6.83], "Ag106": [2.18, 5.11, 5.1]}}, {"charge": "−1", "unpaired_electrons": 0, "carriers": "some spread over the cell", "bonds_of_the_added_Ag": "O at 2.30, O at 2.43, O at 2.50, O at 2.53 Å", "unpaired_electrons_tried_in_either_method": [0], "starts": {"HSE06": 2, "r²SCAN": 12}, "largest_force_ev_per_angstrom": 0.015, "relaxed_positions_of_atoms_that_moved_over_0.15_angstrom": {"O64": [9.35, 7.1, 4.36], "O65": [0.78, 3.47, 6.84], "Sn78": [0.59, 7.35, 3.58], "Ag106": [2.23, 5.16, 5.03]}}]}